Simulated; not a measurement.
{"formula": "BaPt4As6", "space_group": "C2/c", "property": "Seebeck coefficient against doping and temperature", "of": {"carriers": "holes"}, "method": {"name": "Boltzmann equation at a constant relaxation time, on HSE06's bands with spin–orbit coupling, as our own script fitted them to its levels and r²SCAN's", "program": "The DFT code and BoltzTraP2 26.3.1", "known_error": "In our tests on 16 doped crystals with gaps under 1 eV in r²SCAN, it missed 66 measured coefficients by 20 μV/K in the median, and nine in ten by under 70. Our checks add no k-points between the lines that a note describes, so a value can occasionally be off by several times what they show, above all where many bands cross near an edge, as in a supercell."}, "notes": ["Each mass is that of one parabolic band with as many holes and the same conductivity or Seebeck coefficient. Those are of the holes alone, and count the undoped crystal's own among them.", "The values without an axis are for grains of all orientations side by side. In so low a symmetry the axes are the conductivity's principal ones, which are found anew at each doping and temperature.", "While one sign of carrier conducts, the coefficient depends on how the relaxation time changes with energy, and not on its length. The second set of values has scattering in proportion to the density of states, which in doped crystals missed measurements by more, nearly always falling short, and sometimes had the wrong sign.", "Doping only moves the Fermi level in the static crystal's bands, which is crude at 10²¹ per cm³. Phonon drag and polarons are left out, and whether the crystal can be so doped or so heated isn't calculated."], "caution": "Some of these results are doubtful; see the notes after them.", "structure": {"cell": {"a": 8.756, "b": 8.383, "c": 12.067, "beta": 90.7}, "sites": [["Ba", "4e", 0, 0.1029, 0.25], ["Pt", "4a", 0, 0, 0], ["Pt", "4b", 0, 0.5, 0], ["Pt", "8f", 0.2144, 0.2071, 0.7503], ["As", "8f", 0.1143, 0.4787, 0.6916], ["As", "8f", 0.1319, 0.2461, 0.9458], ["As", "8f", 0.2496, 0.3722, 0.4447]], "relaxed_in": "r²SCAN", "starting_structure": "a calculated one from the Materials Project"}, "values": {"net_doping_per_cm3": [1e+18, 1e+19, 1e+20, 1e+21], "seebeck_coefficient_microvolt_per_K": {"300 K": [449, 260, 123, 34], "600 K": [568, 385, 207, 68], "900 K": [91, 419, 262, 99]}, "seebeck_coefficient_with_scattering_by_density_of_states_microvolt_per_K": {"300 K": [375, 186, 45, -5], "600 K": [455, 283, 109, 3], "900 K": [-155, 284, 163, 24]}, "seebeck_coefficient_by_axis_microvolt_per_K": {"best conducting": {"300 K": [449, 259, 121, 39], "600 K": [572, 384, 207, 72], "900 K": [-106, 431, 263, 102]}, "second": {"300 K": [456, 266, 126, 26], "600 K": [575, 386, 206, 57], "900 K": [210, 426, 255, 89]}, "third": {"300 K": [439, 251, 123, 39], "600 K": [550, 384, 210, 78], "900 K": [219, 390, 269, 109]}}, "conductivity_over_relaxation_time_1e18_per_ohm_m_s": {"300 K": [0.074, 0.73, 7.0, 47], "600 K": [0.066, 0.65, 6.2, 41], "900 K": [0.18, 0.55, 5.0, 35]}, "conductivity_over_relaxation_time_by_axis_1e18_per_ohm_m_s": {"best conducting": {"300 K": [0.09, 0.89, 8.5, 56], "600 K": [0.08, 0.78, 7.4, 50], "900 K": [0.21, 0.66, 6.0, 43]}, "second": {"300 K": [0.079, 0.79, 7.9, 52], "600 K": [0.073, 0.72, 6.9, 43], "900 K": [0.19, 0.6, 5.5, 37]}, "third": {"300 K": [0.054, 0.52, 4.8, 32], "600 K": [0.047, 0.45, 4.2, 29], "900 K": [0.15, 0.4, 3.5, 26]}}, "undoped_seebeck_coefficient_microvolt_per_K": {"300 K": null, "600 K": null, "900 K": -83}, "undoped_seebeck_coefficient_with_scattering_by_density_of_states_microvolt_per_K": {"300 K": -406, "600 K": -305, "900 K": -263}, "undoped_seebeck_coefficient_by_axis_microvolt_per_K": {"best conducting": {"300 K": -653, "600 K": -360, "900 K": -265}, "second": {"300 K": null, "600 K": null, "900 K": null}, "third": {"300 K": null, "600 K": 166, "900 K": 80}}, "undoped_conductivity_over_relaxation_time_1e18_per_ohm_m_s": {"300 K": 8.5e-06, "600 K": 0.012, "900 K": 0.19}, "undoped_conductivity_over_relaxation_time_by_axis_1e18_per_ohm_m_s": {"best conducting": {"300 K": 1.1e-05, "600 K": 0.016, "900 K": 0.24}, "second": {"300 K": 8e-06, "600 K": 0.012, "900 K": 0.17}, "third": {"300 K": 6.2e-06, "600 K": 0.0093, "900 K": 0.14}}, "undoped_carriers_of_each_sign_per_cm3": {"300 K": 48000000000000.0, "600 K": 7.8e+16, "900 K": 1.4e+18}, "fermi_level_below_the_valence_band_top_eV": {"300 K": [-0.06, 0.0, 0.1, 0.29], "600 K": [-0.2, -0.08, 0.06, 0.27], "900 K": [-0.32, -0.19, -0.01, 0.24]}, "conductivity_mass_in_electron_masses": {"300 K": [0.38, 0.38, 0.4, 0.61], "600 K": [0.43, 0.43, 0.46, 0.69], "900 K": [0.53, 0.54, 0.56, 0.8]}, "seebeck_mass_in_electron_masses": {"300 K": [0.71, 0.74, 1.0, 1.1], "600 K": [0.98, 1.0, 1.1, 1.2], "900 K": [1.1, 1.1, 1.2, 1.2]}, "highest_power_factor_over_relaxation_time_1e10_W_per_m_K2_s": {"300 K": 12, "600 K": 31, "900 K": 44}, "doping_at_that_power_factor_per_cm3": {"300 K": 2e+20, "600 K": 3e+20, "900 K": 4e+20}, "seebeck_coefficient_at_that_power_factor_microvolt_per_K": {"300 K": 89, "600 K": 143, "900 K": 165}, "with_a_coefficient_of_at_least_100_microvolt_per_K": {"highest_power_factor_over_relaxation_time_1e10_W_per_m_K2_s": {"300 K": 12}, "doping_at_that_power_factor_per_cm3": {"300 K": 2e+20}, "seebeck_coefficient_at_that_power_factor_microvolt_per_K": {"300 K": 102}}, "gap_of_these_bands_eV": 0.64}, "ground_state": {"method": "r²SCAN", "program": "dft", "energy_above_hull_meV_per_atom": 0, "magnetic_order": "none"}, "notes_on_the_results": {"notes": ["The bands are r²SCAN's, corrected by a fit to HSE06's own levels at 35 k-points. Near the edges the fit misses a point that is left out of it by about 6 meV, on average.", "The bands have a gap of 0.64 eV. HSE06 was made self-consistent on a thin k-mesh, which can widen a narrow gap by about 0.05 eV.", "The sums count the calculated bands' states within 1.2 eV of the band edges, with BoltzTraP2's limit on the Fermi function's argument (fd._FD_XMAX) set to 60. For the second set, our script finds the mean squared velocity at each energy in bins of 0.005 meV, on up to eight randomly shifted k-meshes.", "BoltzTraP2 interpolated the bands from 4,017 k-points that symmetry leaves distinct, and misses further points near the edges by about 1 meV. The crystal's lattice planes lie up to 12.1 Å apart, so each k-point near a band edge was put on a line of 16 across the zone, at right angles to those planes. As a check, the sums were repeated with lines of half as many, and with a Fourier series that is smoother from one line to the next, each time with other random shifts. That changes the given tables of Seebeck coefficients and conductivities by 5% or less, with a coefficient's size taken as at least 86 μV/K and at most 500. Any that it changes by over 5%, or doesn't give, is null, as is an axis's coefficient wherever its conductivity is. So is any mass or power factor that rests on one, or itself changes by over 10%, or whose best doping isn't settled.", "The undoped crystal's own electrons and holes change the coefficient by 10 μV/K or more up to 10¹⁸ per cm³ at 600 K and up to 10¹⁹ at 900 K, and the second set's often at heavier doping and lower temperature too. Those values hang on the gap, and on giving electrons and holes the same relaxation time.", "The undoped values hang on the gap, and the coefficient above all on the assumption that electrons and holes have the same relaxation time. At 300 and 600 K they hold only for a perfect crystal, since a real one's defects can outnumber so few carriers.", "The highest power factor is sought among the dopings of 10¹⁷ to 10²¹ per cm³ that give the coefficient the carriers' own sign, and leave the Fermi level within 0.5 eV of the gap. At 300 K its coefficient is under 100 μV/K in size, so the carriers' own conduction of heat would leave a poor thermoelectric.", "The remaining notes are on the crystal's structure and ground state.", "In r²SCAN, a gap as narrow as this crystal's is often half the real one, or less."]}, "run_times": {"this_property": ["r²SCAN+SOC single point with band energies, 14 runs (22 atoms, 48 k-points): from 27 s (bands at 5 k-points) to 86 s (bands at 46 k-points) on 16 vCPUs (AMD EPYC), summing to 14 min.", "Gaussian-process model of a hybrid's correction to the bands, 3 runs: 2 s each on 4 vCPUs (AMD EPYC), summing to 6 s.", "HSE06+SOC single point with band energies, 5 runs (22 atoms, 8 k-points, bands at 6 k-points, light settings): 2.0 to 4.7 min each on 32 vCPUs, summing to 17 min.", "r²SCAN+SOC single point with band energies, 76 runs (22 atoms, 48 k-points): from 65 s (bands at 46 k-points) to 10 min (bands at 47 k-points) on 16 vCPUs (Intel Xeon), summing to 4.1 h.", "BoltzTraP2, band interpolation and Boltzmann transport (22 atoms, 11 bands, 4,017 irreducible k-points): 3.5 min on 16 vCPUs (Intel Xeon).", "BoltzTraP2, band interpolation and Boltzmann transport, 2 runs (22 atoms, 11 bands): 60 s (2,013 irreducible k-points) and 87 s (4,017 irreducible k-points) on 4 vCPUs (AMD EPYC).", "Together these used 80 vCPU-hours."]}}